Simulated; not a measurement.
{"formula": "YP7", "space_group": "P2_1/c", "property": "band gap under pressure", "method": {"name": "r²SCAN, from cells of slightly less and more volume with the shape and atoms relaxed, at 0 K", "program": "dft", "known_error": "In our tests of r²SCAN on nine mostly stiff crystals without moments, the gap's dE/d ln V was on average 1.0 eV from the measured one and its dE/dP 7 meV per GPa, though a soft crystal's error per GPa can be many times that."}, "caution": "Some of these results are doubtful; see the notes after them.", "values": {"gap_slope_with_pressure_meV_per_GPa": -29.1, "gap_slope_with_log_volume_eV": 1.83, "least_direct_gap_slope_with_log_volume_eV": 0.97, "hydrostatic_bulk_modulus_GPa": 63.0}, "structure": {"cell": {"a": 6.787, "b": 11.562, "c": 10.046, "beta": 128.75}, "sites": [["Y", "4e", 0.1107, 0.152, 0.2166], ["P", "4e", 0.1653, 0.0131, 0.5052], ["P", "4e", 0.2545, 0.5969, 0.6713], ["P", "4e", 0.2834, 0.72, 0.2503], ["P", "4e", 0.3064, 0.1905, 0.0282], ["P", "4e", 0.3068, 0.0321, 0.9092], ["P", "4e", 0.3066, 0.6619, 0.0494], ["P", "4e", 0.361, 0.1155, 0.738]], "relaxed_in": "r²SCAN", "starting_structure": "a guess, made by putting other elements into another crystal's structure, and relaxing or resizing it with learned potentials"}, "ground_state": {"method": "r²SCAN", "program": "dft", "energy_above_hull_meV_per_atom": 49, "band_gap_eV": 0.77, "magnetic_order": "none"}, "notes_on_the_results": {"notes": ["With 2% less and more volume (steps of 0.02 in ln V), and the shape and atoms relaxed, the pressure changes by +1.32 and −1.20 GPa, which is a bulk modulus of 63.0 GPa. Each 1% of volume changes a by 0.29%, b by 0.40% and c by 0.29%, and the angles too.", "The r²SCAN gap changes by −37 meV when squeezed and by +36 meV when stretched, so dE/d ln V is 1.83 eV and dE/dP is −29.1 meV per GPa.", "The least direct gap changes by −19 meV when squeezed and by +20 meV when stretched, so its dE/d ln V is 0.97 eV and its dE/dP is −15.4 meV per GPa.", "A slope of under 1 eV in the volume is within the method's error, so even its sign is unsure.", "The remaining notes are on the crystal's structure and ground state.", "At its size, the gap in r²SCAN is typically 20 to 40% too narrow, by our tests, and can be under half the real one."]}, "run_times": {"this_property": ["r²SCAN relaxation in a fixed cell, 7 runs (32 atoms, 72 k-points): from 23 s (3 steps) to 52 s (6 steps) on 16 vCPUs (AMD EPYC), summing to 4.1 min.", "r²SCAN single point with band energies, 3 runs (32 atoms, bands at 44 k-points): from 18 s to 24 s (both of those: 36 k-points) on 16 vCPUs (AMD EPYC), summing to 63 s.", "Together these used 83 vCPU-minutes."]}}